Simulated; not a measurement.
{"formula": "SrAu5Zn2", "space_group": "Immm", "property": "optical response and colour of a metal", "method": {"name": "r²SCAN", "program": "dft", "known_error": "In our tests on 21 metals, its reflectance near 633 nm missed the measured one by 4 percentage points in the median, but by 19 to 28 in copper, TiN and AuAl₂, and in an earlier test by 38 in VN."}, "notes": ["The spectrum is that of independent particles, without local fields or spin–orbit coupling. The free electrons' damping isn't calculated, but taken as 0.1 eV. The transitions between bands are smeared by 0.1 eV, and their lifetimes, which would smooth peaks and dips, are left out.", "A reflectance is a flat surface's at normal incidence, and the colour is that of its mirror reflection in daylight. They and ε are means over polarisations. The film is free-standing and has that mean ε, and the sunlight is AM1.5G. The sphere is far smaller than the wavelength, and a value for a range is a mean over photon energy.", "r²SCAN puts the filled d bands of Au too high, so any transitions from them begin too low, in a true metal by some tenths of an eV.", "The lowest plasmon is taken as the first energy at which ε₁ rises through zero with an ε₂ under 2, or under 5 if that zero is sharp. The strongest peak of energy loss can lie far higher. Over 8 eV ε₁ often grazes zero, so the plasmon can be many eV wide, and another zero could have counted. Its energy hasn't been tested against measurement."], "structure": {"cell": {"a": 4.189, "b": 7.26, "c": 10.549}, "sites": [["Sr", "2a", 0, 0, 0], ["Au", "2d", 0.5, 0, 0.5], ["Au", "8l", 0, 0.199, 0.3599], ["Zn", "4j", 0.5, 0, 0.2562]], "relaxed_in": "r²SCAN", "starting_structure": "a calculated one from the Alexandria database"}, "values": {"unscreened_plasma_energy_of_free_electrons_eV": 5.51, "least_unscreened_plasma_energy_over_polarisations_eV": 4.71, "polarisation_of_plasmon_and_onset": "along b", "lowest_plasmon_eV": 11.09, "interband_onset_eV": null, "reflectance_percent": {"450 nm": 64, "550 nm": 76, "633 nm": 76, "650 nm": 76}, "permittivity_at_633_nm": {"ε1": -16, "ε2": 15}, "interband_ε2": {"0.5 eV": 81, "0.75 eV": 55, "1 eV": 44, "1.25 eV": 32, "1.5 eV": 25, "2 eV": 14, "3 eV": 5.3, "5 eV": 4.5}, "plasmonic_quality_−ε1/ε2_at_633_nm": 1.1, "colour_CIELAB": {"L*": 90, "a*": -4, "b*": 9, "C*": 9}, "sunlight_absorbed_by_an_opaque_piece_percent": 26, "daylight_through_a_10_nm_film_percent": 31, "width_of_hyperbolic_range_eV": 0.0, "absorption_of_a_small_sphere_in_water_um2_per_um3": {"400 to 700 nm": 27, "700 to 1350 nm": 3.1}, "mean_interband_ε2_from_800_to_2500_nm": 45}, "ground_state": {"method": "r²SCAN", "program": "dft", "energy_above_hull_meV_per_atom": 74, "magnetic_order": "none"}, "notes_on_the_results": {"notes": ["The free electrons' plasma energy is 5.51 eV (4.7 along a, 6.2 along b and 5.5 along c). The plasmon is given for light polarised along b, where the crystal conducts best. That polarisation's ε₁ first rises through zero at 5.24 eV, but with an ε₂ of 4.3 that is too damped to count as a plasmon. With such a loss a zero counts only if its width is under a fifth of its energy, and this one's width is more than that energy. The lowest zero that is sharp, or has little loss, is the plasmon at 11.09 eV.", "For light polarised along b, the ε₂ of the transitions between bands is already over 1 at 0.3 eV, the lowest energy that is looked at, so no onset is given. A clear window, in which it stays under 1 just above the plasmon, is looked for only where the plasmon lies under 5 eV.", "At 633 nm, by axis, ε is −14 + 22i along a, −17 + 8.3i along b and −18 + 15i along c. Depending on the polarisation, it reflects 69% along a, 82% along b and 76% along c, a contrast of 13 points.", "The absorption of a small sphere of it in water has no strong, clear peak between 0.5 and 5 eV, but rises to 88 μm² per μm³ by 5 eV. The sphere's plasmon needs ε₁ near −3.5 and a small ε₂.", "From 5.25 eV to 5.84 eV, ε₁ is negative for one polarisation and positive for another, and that is the widest of several such stretches. But to count as hyperbolic it has to be larger in size than ε₂ in both, and no such range is 0.05 eV wide. Within that stretch it comes nearest at 5.72 eV, where ε is −0.81 + 3.7i along a, 0.11 + 4.3i along b and −1.4 + 3.8i along c."]}, "run_times": {"this_property": ["r²SCAN single point with independent-particle optics (8 atoms, 384 k-points, 96-point k-mesh for the optics, 119 bands, k·p interpolation between the k-points): 2.0 min on 4 vCPUs (Intel Xeon)."]}}